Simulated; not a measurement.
{"formula": "MnF5", "space_group": "P2_1", "property": "magnetic ground state among collinear orders", "method": {"name": "r²SCAN+U+rVV10 (U = 1.7 eV on Mn)", "program": "dft", "known_error": "On oxides and halides with a U in our tests, it told rightly whether a magnet has a net moment or is an antiferromagnet in 158 of 184, missed measured ordered moments by 0.3 μB on average, and gave an order to 10 of 11 that really have none. Its competing phases and elements may have used one too. Put on one zero, their energies agreed within 0.13 meV per atom in nine of ten, but about one magnetic run in fifty ended in another state."}, "notes": ["The moments are spins alone, and a site's is that within a sphere whose radius is about 0.4 of its atom's shortest bond.", "A label such as Mn1 counts that element's sites, in the structure's order.", "In our tests on five chlorides and bromides, the gap in r²SCAN with a U was up to 1.5 eV too narrow. We have tested no fluoride, whose gap may be several eV too narrow."], "caution": "Some of these results are doubtful; see the notes after them.", "structure": {"cell": {"a": 5.141, "b": 8.569, "c": 6.695, "beta": 95.6}, "sites": [["Mn", "2a", 0.1606, 0, 0.0555], ["Mn", "2a", 0.2911, 0.4076, 0.5866], ["F", "2a", 0.1512, 0.136, 0.2424], ["F", "2a", 0.1972, 0.8299, 0.9259], ["F", "2a", 0.0488, 0.5876, 0.1197], ["F", "2a", 0.1304, 0.4017, 0.8381], ["F", "2a", -0.011, 0.42, 0.4569], ["F", "2a", 0.43, 0.084, 0.9693], ["F", "2a", 0.377, 0.8863, 0.2601], ["F", "2a", 0.5586, 0.9089, 0.6278], ["F", "2a", 0.2839, 0.2092, 0.615], ["F", "2a", 0.3244, 0.6029, 0.6373]], "relaxed_in": "r²SCAN+U+rVV10 (U = 1.7 eV on Mn)", "starting_structure": "a guess, made by putting other elements into another crystal's structure, and relaxing or resizing it with learned potentials"}, "values": {"magnetic_order": "ferromagnetic", "kind_of_order_is_decided_in_this_method": true, "net_moment_μB_per_formula_unit": 2.0, "magnetisation_T": 0.32, "site_moments_μB": {"Mn1": 1.85, "Mn2": 1.83, "F1": -0.1, "F2": -0.12, "F3": -0.04, "F6": 0.07, "F9": -0.11, "F10": -0.08}, "list_of_orders": [{"order": "parallel spins", "energy_meV_per_magnetic_atom": 0}, {"order": "spins opposed in all of the Mn1–Mn2 pairs at 3.58 Å, none at 3.61 Å and none of the Mn1–Mn1 pairs at 4.63 Å", "energy_meV_per_magnetic_atom": 2.9}, {"order": "spins opposed in none of the Mn1–Mn2 pairs at 3.58 Å, all at 3.61 Å and none of the Mn1–Mn1 pairs at 4.63 Å", "energy_meV_per_magnetic_atom": 3.1}]}, "ground_state": {"method": "r²SCAN+U+rVV10", "program": "dft", "energy_above_hull_meV_per_atom": 62}, "notes_on_the_results": {"notes": ["By their coarse meshes of k-points, the list's energies can be several meV off.", "The crystal's relaxation moved far from the starting structure.", "This is the lowest state found from 30 collinear starts. The list's distances and energies, per Mn, are from rougher runs with fewer k-points, on the structure relaxed from parallel spins. With the two compared states relaxed and with the full k-points, the best other state lies 2.6 meV per Mn higher. The list leaves out further states, from +3.7 up.", "The electrons with a U may settle in several states, and this is the lowest that a search found in this cell."]}}